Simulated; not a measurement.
{"formula": "Sr2YCo2GaO7", "space_group": "Ima2", "property": "band gap", "method": {"name": "HSE06, without phonons or spin–orbit coupling", "program": "dft", "known_error": "In our tests on 44 magnetic insulators of 3d metals, HSE06 missed the measured gap, mostly an edge of absorption, by 0.7 eV on average, and was usually too wide."}, "notes": ["Whether the gap is direct is judged in the zone of the magnetic cell, which is twice as large as the crystal's primitive cell and folds its bands.", "Excitations within a partly filled d shell can absorb light far below this gap.", "The remaining notes are on the crystal's structure and ground state.", "r²SCAN+U can choose the wrong magnetic order, or give one to a crystal that really has none."], "values": {"band_gap_eV": 2.91, "gap_type": "indirect", "least_direct_gap_eV": 3.29, "sizes_of_the_largest_moments_within_atomic_spheres_μB": {"Co": 2.5}}, "structure": {"cell": {"a": 22.26, "b": 5.66, "c": 5.504}, "sites": [["Sr", "8c", 0.1513, 0.0262, 0], ["Y", "4a", 0, 0, 0.0134], ["Co", "8c", 0.0794, 0.5063, 0.0115], ["Ga", "4b", 0.25, 0.5743, 0.9738], ["O", "4b", 0.25, 0.6326, 0.6359], ["O", "8c", 0.0643, 0.2225, 0.2409], ["O", "8c", 0.0668, 0.7205, 0.2929], ["O", "8c", 0.1765, 0.0533, 0.5401]], "relaxed_in": "r²SCAN+U (U = 2.3 eV on Co)", "starting_structure": "a calculated one from the Materials Project"}, "ground_state": {"method": "r²SCAN+U", "program": "dft", "energy_above_hull_meV_per_atom": 27, "band_gap_eV": 2.07, "magnetic_order": "antiferromagnetic"}, "notes_on_the_results": {"notes": ["The remaining notes are on the crystal's structure and ground state.", "The crystal's relaxation began in space group P1 with 26 atoms in the primitive cell, and ended within 0.03 Å of the higher symmetry of space group Ima2."]}, "run_times": {"this_property": ["HSE06 single point with band energies (52 atoms, 12 k-points, bands at 5 k-points, spin-polarised): 4.1 min on 32 vCPUs (AMD EPYC)."]}}